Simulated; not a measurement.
{"formula": "Cu6ScO8", "space_group": "Fm-3m", "property": "band gap", "method": {"name": "HSE06, without phonons or spin–orbit coupling", "program": "dft", "known_error": "In our tests HSE06 and r²SCAN disagreed on which magnets are half-metals, as on Co₂MnSi and Co₂FeSi, and we have no test of one spin's gap against measurement."}, "notes": ["HSE06 exaggerates a metal's splitting of the spins, and can make a half-metal of one that really has no such gap, or no moments.", "The calculation keeps the crystal's symmetry, so it could miss a gap that needs orbitals or charges to order, or atoms to pair.", "The remaining notes are on the crystal's structure and ground state.", "Without a U, r²SCAN can turn an insulating oxide or halide with moments into a metal.", "r²SCAN can give a metal moments that are too large, or that the real one lacks, and can choose the wrong order."], "caution": "The crystal's structure or ground state is in some doubt; see the notes after the results.", "values": {"band_gap_eV": 0.0, "gap_of_one_spin_eV": 2.55, "sizes_of_the_largest_moments_within_atomic_spheres_μB": {"Cu": 0.7, "O": 0.19}}, "structure": {"cell": {"a": 9.092}, "sites": [["Cu", "24d", 0, 0.25, 0.25], ["Sc", "4a", 0, 0, 0], ["O", "32f", 0.1407, 0.1407, 0.1407]], "relaxed_in": "r²SCAN", "starting_structure": "a calculated one, made by putting other elements into a structure from the Materials Project or the Crystallography Open Database and relaxing it with the learned potential PET-OMat"}, "ground_state": {"method": "r²SCAN", "program": "dft", "energy_above_hull_meV_per_atom": 18, "band_gap_eV": 0.0, "magnetic_order": "ferrimagnetic"}, "notes_on_the_results": {"notes": ["The bands touch, cross or nearly do, so any gap is under 0.05 eV.", "The band edges aren't followed once the gap has closed, so how far the bands overlap or have crossed is unknown.", "It is a half-metal in HSE06: the majority spin has a gap of 2.55 eV, with the Fermi level about 0.2 eV above the gap's lower edge.", "In r²SCAN it isn't a half-metal.", "The remaining notes are on the crystal's structure and ground state.", "In its magnetic order, a distortion strains the crystal by up to 0.3% and shifts atoms by up to 0.03 Å, which is averaged out in the structure that is given."]}, "run_times": {"this_property": ["HSE06 single point with band energies, 4 runs (15 atoms, 75 k-points, spin-polarised): from 1.7 min (bands at 13 k-points) to 2.1 min (bands at 15 k-points) on 16 vCPUs (AMD EPYC), summing to 7.5 min.", "PBEsol+U single point, 2 runs (15 atoms, 16 k-points, spin-polarised): 7 to 8 s each on 4 vCPUs (AMD EPYC).", "PBEsol+U search for the lowest filling of the orbitals (15 atoms, 16 k-points, spin-polarised, light settings): 10 s on 4 vCPUs (AMD EPYC).", "HSE06 single point with band energies (15 atoms, 75 k-points, bands at 13 k-points, spin-polarised): 8.1 min on 16 vCPUs (AMD EPYC).", "Together these used 4.2 vCPU-hours."]}}